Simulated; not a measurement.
{"formula": "La5NiPb3", "space_group": "P6_3/mcm", "property": "magnetic ground state among collinear orders", "method": {"name": "r²SCAN", "program": "dft", "known_error": "On metals with no moment on V to Ni or in an f shell in our tests, it told rightly whether a magnet has a net moment or is an antiferromagnet in 4 of 7, gave moments to 7 of 18 that have no magnetic order, and made weak magnets' moments several times too large. Its competing phases and elements may have used any of our builds. Put on one zero, their energies agreed within 0.13 meV per atom in nine of ten, but about one magnetic run in fifty ended in another state."}, "notes": ["The moments are spins alone, and a site's is that within a sphere whose radius is about 0.4 of its atom's shortest bond.", "A label such as La1 counts that element's sites, in the structure's order.", "The values with spin–orbit coupling rest on a further run, with no atom moved and the spins started along c. All the others leave it out.", "The polarisation is averaged over about 0.1 eV."], "caution": "Some of these results are doubtful; see the notes after them.", "values": {"magnetic_order": "ferromagnetic", "kind_of_order_is_decided_in_this_method": false, "net_moment_μB_per_formula_unit": 0.75, "magnetisation_T": 0.03, "site_moments_μB": {"La1": 0.06, "La2": 0.06}, "spin_polarisation_at_fermi_level_percent": 42, "with_spin_orbit": {"net_spin_moment_μB_per_formula_unit": 0.48}, "without_it_on_the_same_k_points": {"net_spin_moment_μB_per_formula_unit": 0.4}, "list_of_orders": [{"order": "parallel spins", "energy_meV_per_magnetic_atom": 0}, {"order": "no moments", "energy_meV_per_magnetic_atom": 2.1}]}, "structure": {"cell": {"a": 9.609, "c": 7.253}, "sites": [["La", "4d", "1/3", "2/3", 0], ["La", "6g", 0.2369, 0, 0.25], ["Ni", "2b", 0, 0, 0], ["Pb", "6g", 0.5981, 0, 0.25]], "relaxed_in": "r²SCAN", "starting_structure": "a calculated one from the Materials Project"}, "ground_state": {"method": "r²SCAN", "program": "dft", "energy_above_hull_meV_per_atom": 42}, "notes_on_the_results": {"notes": ["By their coarse meshes of k-points, the list's energies can be several meV off.", "The magnetic order is undecided, since the lowest states are too close to rank with confidence. One of them has no moments, and the values are for another. DFT often gives a metal weak moments that the real one lacks, so this one's may not be real.", "This is the lowest state found from eight collinear starts. The list's distances and energies, per La, are from rougher runs with fewer k-points, on the structure relaxed from parallel spins. With the full k-points, and relaxed only where that promised a gain, the best other state lies 2.8 meV per La higher.", "Its states at the Fermi level have no value with spin–orbit coupling, since the ground state and the further runs with it and without it don't all have the same net moment, which may or may not be the coupling's doing."]}}